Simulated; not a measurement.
{"material": "amorphous SiO₂/largely crystalline HfO₂ with an oxide layer of 75% Yb and 25% Ta", "family": "dipole layers between amorphous silica and largely crystalline hafnia", "design": {"dopant": "Yb", "codopant": "Ta", "share": 25}, "added_cations_1e14_per_cm2": {"Ta": 1.81, "Yb": 5.44}, "method": "Learned potentials made this structure. NEP89 quenched the two films, and PET-MAD relaxed them, and then, with every mass set to 25 u, melted the middle of the stack at 5000 K, held it at 3200 K for 4.5 ps, cooled it to 1400 K in 9 ps and then to 100 K, and relaxed it. r²SCAN in VASP at 420 eV (PAW, Γ point, dipole correction) then relaxed it for up to 12 steps, towards 0.12 eV/Å. Atoms tagged 0 stayed where the potentials put them, and those tagged 2 moved as one body. A threshold shift is the vacuum step of a blank, which is the same stack with a layer of HfO₂, less this stack's. The learned potential is poor for open 4f shells, so it melted Lu in place of Yb, and only the DFT relaxation tells the two apart. There Yb is trivalent, with its 4f electrons held in the core, so their levels are left out of the gap. Our DFT code has no PAW file of Eu, Gd or Yb with 4f in the core, so VASP calculated these cells. The undoped ones are our DFT code's.", "check_against_measurements": "This method missed its check: for six elements, differences between mean shifts were 0.32 V off, where 0.25 was allowed and predicting no change gives 0.44. That supports a large change's direction, and not its size. The other quantities are unchecked. No measured shift was compared for Yb.", "limits": "There is no silicon channel, gate metal or fixed charge, and the layer was put at the interface by hand. The potentials have no explicit long-range electrostatics. PET-MAD's energies favour large dipoles more than r²SCAN's do, so it probably exaggerates differences between layers. The slab's free faces can set its gap. The melt's height is fixed by an assumed volume for each oxide, which the added thickness mostly repeats.", "note": "This is one small glass. Its step scatters from glass to glass by 0.6 to 1.2 V, depending on the layer, so only the mean of many is a prediction. A state's shares are of its weight inside VASP's PAW spheres, and another division would give other shares.", "zero_of_the_shifts": "The blank only adds HfO₂ to HfO₂, which should shift nothing, yet its vacuum step lies 0.26 ± 0.05 V from that of the stack with no layer, for an unknown cause. So the zero of these shifts is unsure by about that much, and those from the blank were mostly more negative than the measured ones.", "threshold_shift_of_all_cells_V": {"mean": 0.003, "standard_error": 0.075, "cells": 128, "mean_from_the_stack_with_no_layer": 0.268}, "r2SCAN": {"vacuum_step_hafnia_less_silica_eV": -2.063, "slab_gap_eV": 3.835, "highest_filled_state_shares": {"Si": 0.0, "O": 0.97, "Hf": 0.0, "Yb": 0.02, "Ta": 0.0}, "lowest_empty_state_shares": {"Si": 0.0, "O": 0.15, "Hf": 0.72, "Yb": 0.12, "Ta": 0.0}, "threshold_shift_V": 0.447, "largest_force_left_eV_per_angstrom": 0.191, "dopants": {"Ta": {"effective_coordination_number": 4.76, "oxygen_bond_angstrom": 1.921, "share_of_its_oxygens_on_Si": 0.5, "share_of_its_oxygens_on_Hf": 0.3}, "Yb": {"effective_coordination_number": 4.89, "oxygen_bond_angstrom": 2.175, "share_of_its_oxygens_on_Si": 0.39, "share_of_its_oxygens_on_Hf": 0.61}}, "Si_O_Si_bridges": 40, "oxygens_on_one_Si": 16, "O_O_bonds": 0}, "structure_from_the_learned_potentials": {"cell_angstrom": [10.5, 10.5, 29.0], "elements": "Si O Si O O O O O O Si O O O O Si Si O Si O Si O O O O Si O Si Si O O Si O O Si Si Si O O O Si O Si O O O Si Si Si Si O O O O O O O O O O O Si Si O O Si O O Si O O O O Hf O O O O O O O O O O O Hf Hf Hf O Hf O O O O O Hf Hf O O Hf O Hf O O O Hf O O O O Hf Hf O O Hf O O O O Hf Hf O O Hf Hf O O Hf O O Hf O O O Hf Hf O O O Hf O Hf O Hf O O O Yb Ta Yb O O Yb O O O O O O O Yb O O Yb Ta Yb O", "tags": "1110101011001010111000011000011000001001101011011110011011100010000111001111212221121112122211122121222212112221222121112112111221111221122122221111111111111111111111", "positions_angstrom": [[7.835, 9.626, 11.38], [10.421, 0.909, 10.04], [2.094, 2.437, 11.995], [9.895, 1.526, 6.07], [6.024, 3.589, 12.518], [2.95, 8.216, 5.348], [3.912, 1.654, 17.984], [3.954, 6.67, 8.773], [3.779, 9.355, 12.494], [0.09, 0.361, 11.537], [7.539, 0.433, 5.302], [5.524, 9.154, 5.273], [2.027, 7.48, 11.435], [8.316, 4.594, 7.714], [0.669, 0.895, 15.855], [4.426, 3.384, 8.596], [3.374, 1.564, 12.325], [7.205, 4.558, 8.905], [0.554, 1.716, 12.409], [0.412, 2.685, 6.613], [1.203, 8.597, 7.259], [1.874, 0.763, 8.238], [1.94, 2.366, 6.197], [7.271, 6.014, 9.587], [6.807, 7.059, 10.737], [10.326, 4.081, 6.048], [7.068, 9.426, 5.743], [8.041, 10.284, 8.343], [0.317, 2.795, 8.242], [5.699, 8.05, 9.969], [0.8, 6.897, 10.474], [9.375, 7.399, 7.294], [2.1, 6.208, 6.842], [9.219, 7.242, 5.676], [4.06, 9.236, 6.003], [2.875, 1.327, 7.048], [1.883, 2.558, 10.384], [3.12, 4.274, 8.268], [8.546, 5.795, 5.351], [5.316, 6.266, 16.179], [6.612, 9.804, 12.423], [1.636, 7.568, 6.07], [5.197, 5.089, 15.042], [5.764, 4.244, 8.243], [7.27, 3.446, 10.121], [5.986, 2.969, 11.049], [8.265, 1.59, 6.179], [4.378, 8.21, 9.031], [2.666, 8.966, 11.383], [4.597, 3.226, 10.201], [7.666, 10.291, 9.897], [0.289, 7.352, 5.143], [3.415, 0.221, 6.004], [8.054, 8.061, 11.08], [3.333, 9.111, 9.91], [9.588, 9.929, 8.007], [6.442, 6.357, 12.127], [5.892, 1.372, 11.276], [9.209, 10.25, 12.06], [7.849, 1.303, 7.757], [10.303, 8.498, 8.057], [2.657, 5.803, 8.317], [0.102, 8.096, 9.601], [7.112, 9.356, 7.375], [8.732, 4.411, 6.17], [4.313, 8.902, 7.554], [8.168, 8.371, 5.142], [1.03, 1.761, 9.233], [1.875, 3.726, 13.019], [1.389, 9.939, 11.631], [4.19, 2.051, 7.693], [7.878, 3.098, 5.677], [0.026, 2.995, 14.073], [1.149, 3.049, 19.442], [9.625, 3.62, 18.0], [9.039, 6.384, 17.863], [0.733, 4.192, 23.857], [1.723, 6.749, 14.523], [4.234, 4.193, 23.857], [0.734, 9.442, 23.858], [9.486, 1.783, 21.848], [0.754, 4.259, 15.459], [1.623, 8.034, 18.088], [7.734, 9.441, 23.857], [6.06, 1.949, 19.669], [2.424, 6.794, 19.485], [5.841, 6.962, 19.715], [4.235, 9.441, 23.857], [0.68, 9.979, 18.41], [5.985, 9.759, 22.038], [5.983, 1.786, 21.848], [9.485, 9.758, 22.037], [9.46, 0.751, 18.223], [2.26, 5.238, 18.253], [1.104, 3.736, 17.466], [2.484, 8.291, 23.428], [4.231, 7.001, 23.795], [6.19, 3.284, 18.003], [9.485, 3.042, 23.43], [1.802, 1.318, 14.783], [4.235, 5.626, 22.327], [7.736, 4.192, 23.858], [7.737, 7.0, 23.798], [4.236, 1.752, 23.805], [9.298, 7.062, 19.738], [2.484, 4.51, 22.039], [4.493, 0.513, 20.255], [9.821, 1.577, 15.274], [9.485, 4.506, 22.035], [5.985, 3.041, 23.431], [9.485, 8.29, 23.429], [9.807, 8.899, 19.333], [0.734, 7.0, 23.802], [4.236, 0.379, 22.332], [2.479, 7.037, 21.844], [4.278, 3.069, 20.014], [0.735, 1.751, 23.803], [0.613, 6.2, 20.164], [7.97, 9.914, 18.594], [4.356, 10.037, 18.31], [2.486, 1.789, 21.85], [3.099, 3.588, 16.421], [9.659, 2.143, 19.689], [2.484, 3.043, 23.432], [0.643, 0.684, 20.22], [7.866, 3.094, 19.797], [2.689, 1.715, 19.771], [5.986, 4.509, 22.04], [5.985, 7.034, 21.846], [7.81, 4.49, 18.148], [7.716, 5.164, 16.134], [1.212, 1.619, 17.246], [3.756, 6.669, 16.297], [7.736, 0.376, 22.33], [0.734, 5.628, 22.328], [5.113, 0.987, 14.342], [7.638, 5.727, 20.018], [7.735, 1.75, 23.8], [0.736, 0.378, 22.331], [6.231, 0.344, 18.198], [7.737, 5.625, 22.328], [9.488, 7.034, 21.846], [5.984, 8.291, 23.428], [2.486, 9.762, 22.04], [9.094, 7.21, 14.612], [7.362, 8.252, 19.591], [2.28, 8.207, 16.021], [8.19, 7.098, 16.186], [2.913, 5.002, 14.808], [4.34, 8.151, 19.109], [9.177, 4.3, 13.559], [3.657, 1.475, 15.83], [8.256, 8.834, 16.919], [2.506, 10.283, 19.035], [6.343, 7.404, 15.677], [4.191, 5.785, 20.136], [10.313, 6.191, 11.481], [5.77, 5.928, 17.806], [3.662, 9.828, 16.44], [10.462, 6.116, 13.5], [1.466, 5.901, 9.392], [0.671, 9.82, 16.283], [4.266, 4.166, 18.224], [4.991, 0.385, 12.631], [6.944, 5.006, 13.615], [7.764, 0.627, 20.257]]}, "structure_after_r2SCAN": {"cell_angstrom": [10.5, 10.5, 29.0], "elements": "Si O Si O O O O O O Si O O O O Si Si O Si O Si O O O O Si O Si Si O O Si O O Si Si Si O O O Si O Si O O O Si Si Si Si O O O O O O O O O O O Si Si O O Si O O Si O O O O Hf O O O O O O O O O O O Hf Hf Hf O Hf O O O O O Hf Hf O O Hf O Hf O O O Hf O O O O Hf Hf O O Hf O O O O Hf Hf O O Hf Hf O O Hf O O Hf O O O Hf Hf O O O Hf O Hf O Hf O O O Yb Ta Yb O O Yb O O O O O O O Yb O O Yb Ta Yb O", "tags": "1110101011001010111000011000011000001001101011011110011011100010000111001111212221121112122211122121222212112221222121112112111221111221122122221111111111111111111111", "positions_angstrom": [[7.822, 9.533, 11.376], [10.388, 0.865, 9.993], [2.032, 2.358, 11.983], [9.895, 1.526, 6.07], [6.068, 3.301, 12.496], [2.95, 8.216, 5.348], [3.739, 1.33, 17.818], [3.954, 6.67, 8.773], [3.754, 9.276, 12.482], [0.064, 0.266, 11.465], [7.539, 0.433, 5.302], [5.524, 9.154, 5.273], [1.974, 7.428, 11.423], [8.316, 4.594, 7.714], [0.478, 0.638, 15.722], [4.426, 3.384, 8.596], [3.324, 1.53, 12.38], [7.212, 4.502, 8.905], [0.498, 1.618, 12.344], [0.412, 2.685, 6.613], [1.203, 8.597, 7.259], [1.874, 0.763, 8.238], [1.94, 2.366, 6.197], [7.281, 5.94, 9.618], [6.748, 6.965, 10.746], [10.326, 4.081, 6.048], [7.068, 9.426, 5.743], [8.041, 10.284, 8.343], [0.317, 2.795, 8.242], [5.705, 8.009, 9.961], [0.758, 6.862, 10.438], [9.375, 7.399, 7.294], [2.1, 6.208, 6.842], [9.219, 7.242, 5.676], [4.06, 9.236, 6.003], [2.875, 1.327, 7.048], [1.864, 2.508, 10.38], [3.12, 4.274, 8.268], [8.546, 5.795, 5.351], [5.103, 6.017, 16.075], [6.618, 9.792, 12.428], [1.636, 7.568, 6.07], [4.983, 4.898, 14.892], [5.764, 4.244, 8.243], [7.255, 3.33, 10.075], [5.966, 2.818, 10.978], [8.265, 1.59, 6.179], [4.391, 8.199, 9.018], [2.645, 8.899, 11.352], [4.583, 3.24, 10.202], [7.677, 10.203, 9.898], [0.289, 7.352, 5.143], [3.415, 0.221, 6.004], [7.986, 7.953, 11.16], [3.333, 9.077, 9.902], [9.588, 9.929, 8.007], [6.297, 6.2, 12.083], [5.735, 1.211, 11.076], [9.218, 10.128, 12.027], [7.849, 1.303, 7.757], [10.303, 8.498, 8.057], [2.657, 5.803, 8.317], [0.08, 8.1, 9.607], [7.112, 9.356, 7.375], [8.732, 4.411, 6.17], [4.313, 8.902, 7.554], [8.168, 8.371, 5.142], [1.007, 1.738, 9.219], [1.73, 3.638, 12.996], [1.391, 9.896, 11.575], [4.19, 2.051, 7.693], [7.878, 3.098, 5.677], [-0.138, 2.764, 13.993], [0.936, 2.739, 19.282], [9.41, 3.298, 17.833], [8.865, 6.035, 17.668], [0.505, 3.843, 23.62], [1.531, 6.509, 14.421], [4.007, 3.844, 23.62], [0.506, 9.093, 23.621], [9.258, 1.434, 21.611], [0.546, 4.047, 15.372], [1.381, 7.717, 17.911], [7.506, 9.092, 23.62], [5.825, 1.595, 19.445], [2.199, 6.468, 19.285], [5.618, 6.634, 19.51], [4.008, 9.092, 23.62], [0.443, 9.645, 18.227], [5.757, 9.409, 21.801], [5.755, 1.436, 21.611], [9.258, 9.409, 21.8], [9.24, 0.426, 18.031], [2.044, 4.927, 18.079], [0.886, 3.444, 17.312], [2.256, 7.942, 23.191], [4.003, 6.652, 23.558], [5.97, 2.96, 17.829], [9.258, 2.692, 23.193], [1.614, 1.096, 14.671], [4.007, 5.277, 22.09], [7.509, 3.843, 23.621], [7.509, 6.65, 23.561], [4.008, 1.402, 23.567], [9.09, 6.736, 19.523], [2.256, 4.161, 21.802], [4.264, 0.156, 20.038], [9.633, 1.347, 15.152], [9.258, 4.156, 21.798], [5.757, 2.692, 23.194], [9.258, 7.941, 23.192], [9.578, 8.578, 19.174], [0.507, 6.65, 23.565], [4.008, 0.03, 22.095], [2.251, 6.688, 21.607], [4.052, 2.712, 19.837], [0.508, 1.402, 23.566], [0.396, 5.873, 19.955], [7.758, 9.583, 18.379], [4.132, 9.705, 18.118], [2.259, 1.44, 21.612], [2.896, 3.294, 16.28], [9.451, 1.821, 19.473], [2.257, 2.694, 23.195], [0.424, 0.354, 20.002], [7.644, 2.731, 19.579], [2.457, 1.378, 19.55], [5.758, 4.16, 21.802], [5.758, 6.685, 21.609], [7.594, 4.148, 17.971], [7.473, 4.868, 15.963], [0.999, 1.339, 17.132], [3.549, 6.43, 16.214], [7.508, 0.027, 22.093], [0.506, 5.279, 22.091], [5.087, 0.85, 14.318], [7.431, 5.39, 19.81], [7.507, 1.4, 23.563], [0.508, 0.029, 22.094], [6.013, -0.021, 17.986], [7.509, 5.276, 22.091], [9.26, 6.685, 21.609], [5.757, 7.942, 23.19], [2.258, 9.413, 21.803], [8.795, 6.805, 14.38], [7.138, 7.887, 19.288], [2.084, 7.96, 15.864], [8.014, 6.814, 16.035], [2.732, 4.775, 14.719], [4.13, 7.82, 18.901], [9.048, 4.045, 13.396], [3.5, 1.21, 15.671], [8.254, 8.553, 16.713], [2.281, 9.963, 18.804], [6.139, 7.197, 15.691], [3.967, 5.454, 19.926], [10.244, 6.097, 11.374], [5.552, 5.574, 17.663], [3.47, 9.564, 16.246], [10.33, 5.839, 13.363], [1.448, 5.894, 9.363], [0.492, 9.557, 16.11], [4.053, 3.842, 18.074], [4.964, 0.304, 12.58], [6.84, 4.827, 13.563], [7.522, 0.261, 20.04]]}, "run_times": ["melt and quench of 2 cells with the learned potential PET-MAD, 64 runs (166 atoms): 2,061 to 5,567 s each on 4 vCPUs (AMD EPYC, Intel Xeon).", "r²SCAN relaxation in VASP, 128 runs (166 atoms): 935 to 7,889 s each on 16 vCPUs (AMD EPYC, Intel Xeon).", "HSE06 single point in VASP, 4 runs (166 atoms): 1,552 to 1,945 s each on 16 vCPUs (AMD EPYC)."]}